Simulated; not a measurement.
{"formula": "Sn3(P2O7)2", "space_group": "P-1", "property": "Bader charges", "method": {"name": "r²SCAN+rVV10, with Bader's analysis of the density", "program": "our DFT code", "known_error": "In our tests on over 100 crystals, our DFT code's and VASP's mean charges of an element differed by 0.01 e in the median, and by about 0.3 e at most, in perchlorates, where our DFT code's match a calculation with all the electrons."}, "notes": ["Sites are numbered by element in the order of the structure's list, and are given only where an element's atoms differ by 0.05 e or more.", "A Bader charge is not an oxidation state: in a salt it's usually smaller, and in an alloy it also counts how the atoms share the space.", "Our own script averages the atoms' charges, and gives any maximum of the density on a bond between two like atoms of a non-metal or metalloid to those atoms.", "The values leave out spin–orbit coupling.", "The remaining notes are on the crystal's structure and ground state.", "The gap in r²SCAN+rVV10 is typically 20 to 30% too narrow, by our tests."], "caution": "The crystal's structure or ground state is in some doubt; see the notes after the results.", "values": {"mean_charges_e": {"Sn": 1.97, "P": 3.9, "O": -1.54}, "charges_of_unlike_sites_e": {"Sn1": 2.79, "Sn2": 1.55, "O1": -1.52, "O2": -1.5, "O3": -1.51, "O4": -1.55, "O5": -1.64, "O6": -1.53, "O7": -1.51}, "mean_basin_volumes_Å3": {"Sn": 19.4, "P": 2.8, "O": 15.3}}, "structure": {"cell": {"a": 5.483, "b": 6.984, "c": 9.005, "alpha": 90.8, "beta": 83.34, "gamma": 68.28}, "sites": [["Sn", "1a", 0, 0, 0], ["Sn", "2i", 0.1545, 0.6077, 0.3292], ["P", "2i", 0.2354, 0.6446, 0.7178], ["P", "2i", 0.3462, 0.3079, 0.9602], ["O", "2i", 0.0742, 0.5802, 0.6139], ["O", "2i", 0.0682, 0.852, 0.7987], ["O", "2i", 0.1938, 0.1801, 0.9073], ["O", "2i", 0.2343, 0.4181, 0.1101], ["O", "2i", 0.3218, 0.4731, 0.8357], ["O", "2i", 0.3558, 0.8135, 0.0604], ["O", "2i", 0.4908, 0.6437, 0.6332]], "relaxed_in": "r²SCAN+rVV10", "starting_structure": "a calculated one from the Alexandria database"}, "ground_state": {"method": "r²SCAN+rVV10", "program": "our DFT code", "energy_above_hull_meV_per_atom": 47, "magnetic_order": "none"}, "notes_on_the_results": {"notes": ["The basins leave out 11% of the cell, where the density is under 0.001 electrons per bohr³.", "The remaining notes are on the crystal's structure and ground state.", "Another structure of this formula, one from the Materials Project in space group P2_1/c, lies 15 meV per atom below the crystal."]}, "run_times": {"this_property": ["Our DFT code, r²SCAN+rVV10 single point with Bader charges (21 atoms, 140 k-points): 20 s on 16 vCPUs (AMD EPYC)."]}}